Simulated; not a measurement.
{"formula": "Ag7PS6", "space_group": "P2_13", "property": "point defect", "of": {"defect": "S vacancy", "site": ["S", "4a", 0.9655, 0.9655, 0.9655]}, "method": {"name": "DD-RSH-CAM supercell at one k-point, with the atoms held where r²SCAN left them after a search in PBEsol, and corrected for its size", "program": "VASP 6.6.1, with our DFT code for the band gap and the permittivities, and pydefect 0.10.1 for the correction", "known_error": "Seven anion vacancies' levels were 0.2 eV from measured ones on average."}, "notes": ["Only the nearest neighbours are listed, so longer bonds may be left out.", "The remaining notes are on the crystal's structure and ground state.", "r²SCAN puts Cu's and Ag's filled d levels too high, so such a compound's gap is typically 0.6 to 1.1 eV too narrow, and can close."], "caution": "Some of these results are doubtful; see the notes after them.", "structure": {"cell": {"a": 10.433}, "sites": [["Ag", "4a", 0.0983, 0.0983, 0.0983], ["Ag", "12b", 0.016, 0.3499, 0.3226], ["Ag", "12b", 0.0265, 0.762, 0.7608], ["P", "4a", 0.4982, 0.4982, 0.4982], ["S", "4a", 0.2317, 0.2317, 0.2317], ["S", "4a", 0.6132, 0.6132, 0.6132], ["S", "4a", 0.9655, 0.9655, 0.9655], ["S", "12b", 0.1065, 0.6219, 0.1153]], "relaxed_in": "r²SCAN", "starting_structure": "a calculated one from the Materials Project"}, "values": {"host_band_gap_eV": 2.28, "stable_charges": [2, 0], "transition_levels": [{"charges": "+2/0", "above_valence_band_eV": 1.05, "below_conduction_band_eV": 1.23}]}, "ground_state": {"method": "r²SCAN", "program": "our DFT code", "energy_above_hull_meV_per_atom": 0, "magnetic_order": "none"}, "notes_on_the_results": {"notes": ["Charges from +2 to −2 were calculated, in a supercell of 56 atoms whose images lie 10.4 Å apart. There, at one mean-value k-point, away from Γ, VASP relaxed 14 defect structures with PBEsol, and then, with r²SCAN, the best at each charge that the defect held. A relaxation stops, often at its first step in the second functional, once it is predicted to gain under 4 meV more in the first or 8 meV in the second, and that gain is counted. One that runs out of steps may have up to 50 meV left. The size correction (after Kumagai and Oba) uses a static permittivity of 15.8. Of two sites it is on the one that is lowest at a charge of +2, by 0.71 eV in PBEsol. Its other charges were started only there, and on another site its levels may differ. Of the four sites that S has, only three were calculated.", "VASP then ran DD-RSH-CAM on five of the defect's structures and on the perfect cell, with the atoms held. Those are the states that were stable in r²SCAN or might become so, and the hybrid hasn't tested any other charge. The valence-band top is the perfect cell's highest level, moved by r²SCAN's step from its k-point to the true top, and the gap of 2.3 eV is DD-RSH-CAM's by our DFT code. DD-RSH-CAM's share of exact exchange falls from 100% at short range to 14% at long range, which is the inverse of the crystal's electronic permittivity, and is half way between at 0.4 Å.", "As the Fermi level rises through the gap, the defect's charge goes from +2 to 0. (+2/0) lies 1.05 eV above the valence-band top and 1.23 eV below the conduction-band bottom. It takes more than one electron at once (negative U), and there the charge +1 lies 0.58 eV higher. No negative state was found to be stable in the gap (though the crossing (0/−1) lies only 0.41 eV inside the conduction band).", "Counting from the valence-band top, the study from r²SCAN's energies, in HSE06's gap of 2.0 eV, has (+2/0) at 0.60 eV. That puts (+2/0) 1.36 eV below HSE06's conduction-band bottom.", "At a charge of +2, one Ag atom nearby moves 1.3 Å, and then has 3 S at 2.48 to 2.73 Å, while 3 other Ag atoms move 1.0 to 1.1 Å away from the site. At a charge of 0, one Ag atom nearby moves 1.5 Å towards the site, and then has 2 S at 2.73 to 3.24 Å and 7 Ag at 2.75 to 3.03 Å, while 2 other Ag atoms move 1.0 to 1.1 Å towards the site.", "At a charge of 0, −1 and −2 at least one starting structure didn't settle, or rearranged the whole cell, and is left out. It didn't settle on every site, so a lower one may have been missed."]}, "run_times": {"this_property": ["Our DFT code, r²SCAN DFPT permittivity and Born charges with their ground state (56 atoms, 3×3×3 k-mesh, further k-points of its own for the field's response): 1.9 min on 16 vCPUs (AMD EPYC).", "Our DFT code, RPA@r²SCAN dielectric matrix at one q-point with its ground state (56 atoms, 1 k-point, 4,737 empty bands, 100 eV screening cutoff): 21 min on 16 vCPUs (AMD EPYC).", "Our DFT code, DD-RSH-CAM single point (56 atoms, 4 k-points): 2.9 min on 32 vCPUs (AMD EPYC).", "Our DFT code, DD-RSH-CAM's screened stand-in single point with band energies (56 atoms, 4 k-points, bands at 2 k-points): 5.6 min on 32 vCPUs (AMD EPYC).", "Our DFT code, r²SCAN single point (56 atoms, 3×3×3 k-mesh): 22 s on 16 vCPUs (AMD EPYC).", "Our DFT code, HSE06 single point with band energies (56 atoms, 4 k-points, bands at 2 k-points): 5.5 min on 32 vCPUs (AMD EPYC).", "Our DFT code, r²SCAN single point with band energies (56 atoms, 3×3×3 k-mesh, bands at 4 k-points): 27 s on 16 vCPUs (AMD EPYC).", "Our DFT code, r²SCAN DFPT Γ-point phonons, permittivity and Born charges with their ground state (56 atoms, 3×3×3 k-mesh, further k-points of its own for the field's response): 13 min on 16 vCPUs (AMD EPYC).", "Our DFT code, r²SCAN DFPT Γ-point phonons with their ground state (56 atoms, 5×5×5 k-mesh): 32 min on 16 vCPUs (AMD EPYC).", "pydefect, finite-size charge corrections, 19 runs: 2 to 3 s each on 4 vCPUs, summing to 40 s.", "Its runs, timed or not, include those on the perfect crystal, and the semilocal search for the defect's structures."]}}